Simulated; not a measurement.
{"formula": "K2LiNbO4", "space_group": "C2/m", "property": "electric field gradients and quadrupole couplings", "method": {"name": "r²SCAN", "program": "dft", "known_error": "In our tests on 74 crystals, 83 quadrupole couplings of various elements lay typically 10% from the measured ones, and within 25% four times in five, though small ones can be far off."}, "notes": ["The gradients are for atoms at rest. Vzz is the tensor's principal value of largest size. A coupling is the size of eQVzz/h, for the isotope's tabulated quadrupole moment Q (Stone, IAEA, INDC(NDS)-0833, 2021). A site's number counts its element's sites in the structure's order.", "The remaining notes are on the crystal's structure and ground state.", "In a wide-gap oxide of Ti, V, Nb, Ta, Mo or W, the gap in r²SCAN is typically 0 to 15% below the measured edge of absorption, by our tests."], "caution": "Some of these results are doubtful; see the notes after them.", "structure": {"cell": {"a": 8.389, "b": 7.797, "c": 8.239, "beta": 89.21}, "sites": [["K", "4g", 0, 0.2233, 0], ["K", "4i", 0.2629, 0, 0.28], ["Li", "4h", 0, 0.1756, 0.5], ["Nb", "4i", 0.3125, 0, 0.7242], ["O", "4i", 0.1489, 0, 0.577], ["O", "4i", 0.2459, 0, 0.9417], ["O", "8j", 0.0606, 0.308, 0.3057]], "relaxed_in": "r²SCAN", "starting_structure": "a calculated one from the Open Quantum Materials Database"}, "values": {"sites": {"K1": {"Vzz_1e21_V_per_m2": -2.12, "asymmetry": 0.82, "isotope": "39K", "quadrupole_coupling_size_MHz": 3.09, "highest_NQR_line_MHz": 1.71}, "K2": {"Vzz_1e21_V_per_m2": -2.02, "asymmetry": 0.01, "isotope": "39K", "quadrupole_coupling_size_MHz": 2.95, "highest_NQR_line_MHz": 1.48}, "Li": {"Vzz_1e21_V_per_m2": 0.12, "asymmetry": 0.35, "isotope": "7Li", "quadrupole_coupling_size_MHz": 0.117, "highest_NQR_line_MHz": 0.059}, "Nb": {"Vzz_1e21_V_per_m2": -4.94, "asymmetry": 0.07, "Vzz_axis": "at 14° to its shortest bond (to O)", "isotope": "93Nb", "quadrupole_coupling_size_MHz": 38.2, "highest_NQR_line_MHz": 6.36}, "O1": {"Vzz_1e21_V_per_m2": -0.27, "asymmetry": 0.42, "isotope": "17O", "quadrupole_coupling_size_MHz": 0.166, "highest_NQR_line_MHz": 0.048}, "O2": {"Vzz_1e21_V_per_m2": -0.71, "asymmetry": 0.53, "isotope": "17O", "quadrupole_coupling_size_MHz": 0.437, "highest_NQR_line_MHz": 0.125}, "O3": {"Vzz_1e21_V_per_m2": 0.69, "asymmetry": 0.25, "isotope": "17O", "quadrupole_coupling_size_MHz": 0.428, "highest_NQR_line_MHz": 0.127}}}, "ground_state": {"method": "r²SCAN", "program": "dft", "energy_above_hull_meV_per_atom": 7, "magnetic_order": "none"}, "notes_on_the_results": {"notes": ["By Löwdin's projections, Nb's d orbitals hold 3.28 electrons, and dxy + dx²−y² − (dxz + dyz)/2 − dz² is −0.03, with z along the axis of Vzz. These counts move charge from anions to cations, so they compare only between sites with like neighbours, and to about 0.03 electron. A positive imbalance makes Vzz more positive, but uneven p orbitals, which aren't counted, often outweigh it.", "Where the asymmetry is near 1, Vzz's sign and axis say little.", "The remaining notes are on the crystal's structure and ground state.", "The crystal's relaxation moved far from the starting structure."]}, "run_times": {"this_property": ["r²SCAN single point with electric field gradients (16 atoms, 150 k-points): 10 s on 16 vCPUs (Intel Xeon).", "r²SCAN single point (16 atoms, 150 k-points): 11 s on 16 vCPUs (Intel Xeon).", "Together these used 5.6 vCPU-minutes."]}}